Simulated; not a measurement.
{"formula": "Hf3Fe2Pd", "space_group": "P4/mmm", "property": "relaxed structure and formation energy", "method": {"name": "r²SCAN", "program": "our DFT code", "known_error": "On magnetic metals in our tests, it missed measured formation enthalpies by 0.08 eV per atom and volumes by 2% on average. Its competing phases and elements may have used any of our builds. Put on one zero, their energies agreed within 0.13 meV per atom in nine of ten, but about one magnetic run in fifty ended in another state."}, "notes": ["A learned potential took the relaxation's first steps, and DFT finished it. No distortion of lower symmetry was looked for, except any that an order of spins or orbitals brings, so the crystal may be unstable against one.", "The values with spin–orbit coupling rest on a further run, with no atom moved and the spins started along c. All the others leave it out.", "The hull is built from a list of measured and predicted phases of these elements, in the same method. Most of those were relaxed by a learned potential and then loosely by DFT, which in a few left the potential's cell as it was.", "In our tests the cohesive energies of 22 transition metals missed by 0.4 eV per atom on average, and a compound carries its elements' errors in proportion.", "The states at the Fermi level are averaged over about 0.1 eV.", "A label such as Hf1 counts that element's sites, in the structure's order.", "The formation energy is relative to hcp Hf, ferromagnetic bcc Fe and fcc Pd (ferromagnetic in r²SCAN, unlike the real metal; the moments lower that metal by about 10 meV per Pd atom).", "Our list of phases has no other structure of this formula, so none was compared.", "r²SCAN puts the magnetic metals Cr, Fe and Co too low in energy beside many of their compounds, so one that has been made can seem unstable, most of all where that element is among its competing phases. In our tests, the formation energies of CoSb, Co₂P, Zr₂Co, HfCo₂, FeGe, FeSi and Cr₃Si lay about 0.1 to 0.2 eV per atom above measured ones, but those of Pt's alloys with Cr or Fe (CrPt₃, FePt, FePt₃ and Fe₃Pt) lay about as far below.", "r²SCAN can give a metal moments that are too large, or that the real one lacks, and can choose the wrong order."], "values": {"formation_energy_eV_per_atom": -0.322, "energy_above_hull_meV_per_atom": 64, "cohesive_energy_eV_per_atom": 5.74, "band_gap_eV": 0.0, "states_at_fermi_level_per_eV_per_atom": 0.5, "unenhanced_sommerfeld_coefficient_mJ_per_K2_per_mol_of_atoms": 1.17, "density_g_per_cm3": 12.6, "volume_Å3_per_atom": 16.55, "magnetic_order": "ferromagnetic", "kind_of_order_is_decided_in_this_method": true, "net_moment_μB_per_formula_unit": 1.5, "formation_energy_with_spin_orbit_eV_per_atom": -0.33, "band_gap_with_spin_orbit_eV": 0.0, "states_at_fermi_level_with_spin_orbit_per_eV_per_atom": 0.52, "dimensions_of_bonding": 3, "is_polar": false, "nearest_neighbours_Å": {"Hf–Fe": 2.7, "Hf–Pd": 2.87}, "neighbours": {"Hf1": "8 Fe at 2.79 Å and 6 Hf (2 at 3.09 and 4 at 3.20 Å)", "Hf2": "4 Fe at 2.70 Å, 4 Pd at 2.87 Å and 6 Hf (1 at 3.09, 4 at 3.20 and 1 at 3.51 Å)", "Fe": "8 Hf (4 at 2.70 and 4 at 2.79 Å), 5 Fe (4 at 3.20 and 1 at 3.25 Å) and 1 Pd at 3.22 Å", "Pd": "8 Hf at 2.87 Å, 4 Pd at 3.20 Å and 2 Fe at 3.22 Å"}, "lowest_mixture_of_other_formulas": [{"formula": "HfFe2", "space_group": "Fd-3m", "share_of_atoms": 0.5, "formation_energy_eV_per_atom": -0.256, "structure_is_from": "the Materials Project"}, {"formula": "Hf2Pd", "space_group": "I4/mmm", "share_of_atoms": 0.5, "formation_energy_eV_per_atom": -0.514, "structure_is_from": "the Materials Project"}], "energy_above_that_mixture_meV_per_atom": 64}, "structure": {"cell": {"a": 3.202, "c": 9.686}, "sites": [["Hf", "1a", 0, 0, 0], ["Hf", "2g", 0, 0, 0.3187], ["Fe", "2h", 0.5, 0.5, 0.1677], ["Pd", "1d", 0.5, 0.5, 0.5]], "relaxed_in": "r²SCAN", "before_relaxation": {"source": "a calculated one from the Alexandria database", "space_group": "P4/mmm", "cell": {"a": 3.119, "c": 10.113}, "sites": [["Hf", "1a", 0, 0, 0], ["Hf", "2g", 0, 0, 0.3135], ["Fe", "2h", 0.5, 0.5, 0.1585], ["Pd", "1d", 0.5, 0.5, 0.5]]}}, "repeats": [{"of": "relaxation and ground state", "report": ["VASP relaxed Hf₃Fe₂Pd again in r²SCAN, from our DFT code's structure but with its own starting spins, with VASP's own PAW files and energies of the elements. Our DFT code's values are in brackets.", "It has space group P4/mmm, with a = 3.195 Å (3.202 Å), c = 9.689 Å (9.686 Å), and no atom shifted by more than 0.003 Å within the cell.", "Formation energy: −0.335 eV per atom (−0.322).", "Volume: 16.49 Å³ per atom (16.55).", "Gap: 0.00 eV (0.00).", "Net moment: 1.54 μB per formula unit (1.50).", "Largest site moment: 1.52 μB (1.51).", "Magnetism: ferromagnetic, with a net moment of 1.54 μB per formula unit (μ₀M = 0.181 T). The moments within atomic spheres, whose radii are about 0.4 of each atom's shortest bond and so grow with it, are Hf1 −0.35, Hf2 −0.20, Fe 1.52, Pd 0.06 μB. The opposed moments on Hf are too small to count in the order's name, and over 0.5 μB they would make it ferrimagnetic.", "This is the lowest state found from 20 collinear starts. On the structure relaxed from parallel spins, rougher runs with fewer k-points give the states these energies in meV per Fe, by the share of Fe–Fe pairs that are opposed: parallel, 0; none at 3.20 Å, none at 3.24 Å and 1/5 at 6.40 Å, +14.1; none at 3.20 Å, all at 3.24 Å and none at 6.40 Å, +40; 1/4 at 3.20 Å, none at 3.24 Å and 2/5 at 6.40 Å, +56; all at 3.20 Å, none at 3.24 Å and none at 6.40 Å, +143. The list leaves out further states, from +60 up."], "run_times": {"this_calculation": ["The learned potential PET-OMat, finite-difference Hessian to precondition DFT's relaxation, 6 runs: from 6 s to 13 s (both of those: 12 atoms) on 4 vCPUs (AMD EPYC), summing to 59 s."]}}], "run_times": {"relaxation_and_ground_state": ["The learned potential PET-OMat, first guess at the structure, which DFT may not use (6 atoms): 10 s on 4 vCPUs (Intel Xeon).", "Our DFT code, r²SCAN single point, 3 runs (6 atoms, spin-polarised): from 22 s (128 k-points) to 38 s (392 k-points, light settings) on 4 vCPUs (AMD EPYC), summing to 91 s.", "Our DFT code, r²SCAN relaxation, 4 runs (spin-polarised): from 15 s (6 atoms, 392 k-points, 8 steps) to 28 s (6 atoms, 968 k-points, 4 steps) on 16 vCPUs, summing to 90 s.", "Our DFT code, r²SCAN single point, 18 runs: from 7 s (6 atoms, 432 k-points, light settings) to 38 s (12 atoms, 243 k-points, spin-polarised, light settings) on 4 vCPUs, summing to 7.2 min.", "Our DFT code, r²SCAN single point, 6 runs (spin-polarised): from 13 s (12 atoms, 216 k-points, light settings) to 48 s (24 atoms, 128 k-points, light settings) on 16 vCPUs (AMD EPYC), summing to 2.5 min.", "Our DFT code, r²SCAN single point with band energies (6 atoms, 968 k-points, bands at 211 k-points, spin-polarised): 16 s on 16 vCPUs (AMD EPYC).", "Our DFT code, r²SCAN single point with density of states (6 atoms, 243 k-points, 1,944-point k-mesh for the density of states, spin-polarised): 23 s on 4 vCPUs (AMD EPYC).", "Our DFT code, r²SCAN+SOC single point with density of states (6 atoms, 243 k-points, 1,944-point k-mesh for the density of states): 31 s on 16 vCPUs (AMD EPYC).", "Together these used 1.9 vCPU-hours."]}}